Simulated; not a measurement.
{"formula": "Sr2NBr", "space_group": "R-3m", "property": "elastic stiffness", "method": {"name": "r²SCAN, from the stresses under strains of about 1% with the atoms relaxed, at 0 K", "program": "dft", "known_error": "In our tests of r²SCAN on semiconductors and insulators without moments, the bulk modulus was typically 6% from the measured one (167 crystals), and the shear modulus 4%, mostly too high (57)."}, "notes": ["The constants are the independent ones, in Voigt's notation, with x along a and y in the plane of a and b.", "The first three moduli are a polycrystal's, as Hill's means of Reuss's and Voigt's bounds, and they give the sound speeds and the Debye temperature. The hydrostatic bulk modulus is a single crystal's, in the limit of zero pressure. The minimum conductivity is Cahill's estimate of what vibrations alone would carry in the same solid fully disordered, at high temperature, and isn't the crystal's.", "An elastically stable crystal can still have unstable vibrations.", "The remaining notes are on the crystal's structure and ground state.", "The gap in r²SCAN is typically 20 to 30% too narrow, by our tests."], "structure": {"cell": {"a": 3.932, "c": 21.985}, "sites": [["Sr", "6c", 0, 0, 0.2728], ["N", "3a", 0, 0, 0], ["Br", "3b", 0, 0, 0.5]], "relaxed_in": "r²SCAN", "starting_structure": "a measured one from the Crystallography Open Database"}, "values": {"bulk_modulus_GPa": 50.1, "shear_modulus_GPa": 30.7, "young_modulus_GPa": 76.6, "poisson_ratio": 0.25, "elastically_stable": true, "elastic_constants_GPa": {"C11": 96.3, "C12": 30.8, "C13": 26.6, "C33": 91.3, "C44": 28.8, "C14": 6.5}, "density_g_per_cm3": 4.55, "hydrostatic_bulk_modulus_GPa": 50.1, "bulk_modulus_bounds_GPa": [50.1, 50.2], "shear_modulus_bounds_GPa": [30.1, 31.4], "universal_anisotropy_index": 0.22, "bulk_over_shear_modulus": 1.63, "young_moduli_along_x_y_z_GPa": [80.2, 80.2, 80.2], "linear_compressibilities_along_x_y_z_per_TPa": [6.35, 6.35, 7.25], "longitudinal_sound_speed_km_per_s": 4.47, "transverse_sound_speed_km_per_s": 2.6, "mean_sound_speed_km_per_s": 2.88, "debye_temperature_K": 295, "minimum_lattice_thermal_conductivity_W_per_m_K": 0.64}, "ground_state": {"method": "r²SCAN", "program": "dft", "energy_above_hull_meV_per_atom": 0, "magnetic_order": "none"}, "run_times": {"this_property": ["r²SCAN relaxation in a fixed cell for the elastic constants, 4 runs (4 atoms, 242 k-points, 3 steps): 11 to 13 s each on 4 vCPUs (AMD EPYC), summing to 47 s."]}}